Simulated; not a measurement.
{"formula": "Sn3PoSe8", "space_group": "R-3m", "property": "Bader charges", "method": {"name": "r²SCAN+rVV10, with Bader's analysis of the density", "program": "our DFT code", "known_error": "In our tests on over 100 crystals, our DFT code's and VASP's mean charges of an element differed by 0.01 e in the median, and by about 0.3 e at most, in perchlorates, where our DFT code's match a calculation with all the electrons."}, "notes": ["A Bader charge is not an oxidation state: in a salt it's usually smaller, and in an alloy it also counts how the atoms share the space.", "Our own script averages the atoms' charges, and gives any maximum of the density on a bond between two like atoms of a non-metal or metalloid to those atoms.", "The values leave out spin–orbit coupling.", "The remaining notes are on the crystal's structure and ground state.", "Nearly all the compounds of Po from which the hull is built are copies of like elements' compounds, so a missing competing phase is likelier than usual.", "Without spin–orbit coupling, the gap in r²SCAN+rVV10 of a compound of Pb, Bi or Po can be far wider than the real one, as it is in PbTe and Bi₂Te₃."], "values": {"mean_charges_e": {"Sn": 1.36, "Po": 1.16, "Se": -0.65}, "mean_basin_volumes_Å3": {"Sn": 16.9, "Po": 22.6, "Se": 32.1}}, "structure": {"cell": {"a": 7.766, "c": 18.949}, "sites": [["Sn", "9d", 0.5, 0, 0.5], ["Po", "3b", 0, 0, 0.5], ["Se", "6c", 0, 0, 0.2488], ["Se", "18h", 0.1591, 0.8409, 0.0814]], "relaxed_in": "r²SCAN+rVV10", "starting_structure": "a guess, made by putting other elements into another crystal's structure, with its cell estimated from like compounds, by learned potentials and a fit to DFT's volumes"}, "ground_state": {"method": "r²SCAN+rVV10", "program": "our DFT code", "energy_above_hull_meV_per_atom": 12, "magnetic_order": "none"}, "notes_on_the_results": {"notes": ["The remaining notes are on the crystal's structure and ground state.", "The crystal's relaxation began in space group C2/m with 12 atoms in the primitive cell, and ended within 0.03 Å of the higher symmetry of space group R-3m."]}, "run_times": {"this_property": ["Our DFT code, r²SCAN+rVV10 single point with Bader charges (12 atoms, 5×5×5 k-mesh): 26 s on 16 vCPUs (Intel Xeon)."]}}